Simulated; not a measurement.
{"formula": "SrPb2IrO6", "space_group": "P2_1/c", "property": "orbital make-up of the electronic states", "method": {"name": "r²SCAN, with Löwdin's projections of the states", "program": "our DFT code", "known_error": "In our tests on 61 crystals, our DFT code and VASP agreed within 0.05 eV on a centre and 1 point on a share nine times in ten, but another choice of orbitals often changes a share by 10 to 60% of itself, and typically moves a centre by 0.1 eV, or by 0.3 for an early metal's d and 0.7 for a metal's p."}, "notes": ["Our DFT code projects the states on free atoms' orbitals, made orthogonal by Löwdin's method, and our own script averages over energy, so counts and shares are approximate.", "A shell's centre is the mean energy of the middle 80% of its filled states, over all its element's atoms, and its marks are the means around their 10% and 90% points. Its count includes its share of the bonds, so a formally empty shell has one too.", "What a shell has below the lowest energy that is counted, as in the 2s bands of N, O and F, is left out, so its count can be short.", "Energies are from the Fermi level, and states are counted down to −12 eV, or −17 for Pb 6s. A shell may have gaps between its marks, so its centre is a mean and needn't be a level. Weight in a distant band can pull a mark far out, and the centre too.", "Densities of states are of both spins, and are converged to about 5%, except beside narrow peaks and in dips. Those at the Fermi level are averaged over about 0.1 eV, so beside a steep edge they take in its tail.", "The rest of the states lies in shells that aren't named, such as most elements' outer s, or in no orbital, as between the atoms. Most metals' empty p shells aren't projected on, so their neighbours' counts and shares take in part of that weight.", "The empty d shell of Sr is projected on for the shares, and not for the counts.", "The d shell of Sr is wide enough to take in part of the neighbours' states, so its weight at the Fermi level can be too high.", "These states are calculated without spin–orbit coupling, which would split Ir 5d and Pb 6p.", "The remaining notes are on the crystal's structure and ground state.", "Without a U, r²SCAN can turn an insulating oxide or halide with moments into a metal.", "The magnetic orders were compared without spin–orbit coupling, which is strong on Ir, and can change which is lowest.", "r²SCAN can give a metal moments that are too large, or that the real one lacks, and can choose the wrong order."], "structure": {"cell": {"a": 5.606, "b": 6.361, "c": 10.078, "beta": 123.45}, "sites": [["Sr", "2a", 0, 0, 0], ["Pb", "4e", 0.2179, 0.0487, 0.7242], ["Ir", "2d", 0.5, 0, 0.5], ["O", "4e", 0.1836, 0.1591, 0.4811], ["O", "4e", 0.2506, 0.7408, 0.9256], ["O", "4e", 0.3772, 0.0709, 0.2839]], "relaxed_in": "r²SCAN", "starting_structure": "a calculated one from the Alexandria database"}, "values": {"filled_shells": {"Pb 6s": {"electrons_per_atom": 1.8, "centre_eV": -6.65, "lower_mark_eV": -8.5, "upper_mark_eV": -1.4}, "Pb 6p": {"electrons_per_atom": 1.0, "centre_eV": -3.59, "lower_mark_eV": -6.3, "upper_mark_eV": -1.1}, "Ir 5d": {"electrons_per_atom": 6.1, "centre_eV": -4.98, "lower_mark_eV": -7.0, "upper_mark_eV": -0.7}, "O 2p": {"electrons_per_atom": 4.9, "centre_eV": -3.42, "lower_mark_eV": -6.6, "upper_mark_eV": -1.4}}, "states_at_the_fermi_level_per_eV_per_atom": 0.041, "mean_states_per_eV_per_atom_in_ranges_from_the_fermi_level": {"−1.5 to 0 eV": 0.34, "−0.3 to 0 eV": 0.14, "0 to 0.3 eV": 0.12, "0 to 1.5 eV": 0.2}, "shares_at_the_fermi_level_percent": {"Ir 5d": 43, "O 2p": 41, "Pb 6p": 8, "Pb 6s": 5, "Sr 4d": 1, "the rest": 2}, "states_at_the_fermi_level_per_eV_per_atom_of_its_element": {"Sr 4d": 0.006, "Pb 6s": 0.01, "Pb 6p": 0.016, "Ir 5d": 0.18, "O 2p": 0.028}}, "ground_state": {"method": "r²SCAN", "program": "our DFT code", "energy_above_hull_meV_per_atom": 51, "magnetic_order": "antiferromagnetic"}, "notes_on_the_results": {"notes": ["Within 1.5 eV of the Fermi level the density of states, per eV and atom and averaged over about 0.1 eV, is highest (0.58) at +0.70 eV. It stays above half of that from +0.33 to +0.88 eV. Within 1.5 eV of the Fermi level it is lowest (0.000) at the upper end of that range.", "The remaining notes are on the crystal's structure and ground state.", "Spin–orbit coupling takes the ground state's density of states at the Fermi level from 0.04 to 0.15 per eV per atom."]}, "run_times": {"this_property": ["Our DFT code, r²SCAN single point with density of states, 2 runs (20 atoms, 100 k-points, 1,056-point k-mesh for the density of states, spin-polarised): 11 to 18 min each on 16 vCPUs (Intel Xeon).", "Of these, the runs added for the analysis of the shells (methods run: r²SCAN) used 2.9 vCPU-hours.", "Of these, the runs added for the analysis of the Fermi level (methods run: r²SCAN) used 4.9 vCPU-hours.", "A calculation may also rest on runs that weren't added for it."]}}